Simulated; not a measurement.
{"series": "Hf0.5Zr0.5O2 with n Ba on cation sites and n anion vacancies, in a cell of 32 formula units, as a (111) film at 0% strain", "what_changes": "the number n", "about": "These values are gathered from the members' own records, and the series may have further members that aren't given here. A pair of members is compared in the methods that have both. The methods disagree on it if two put it in opposite orders, each by more than any stated margin, and it's otherwise too close to tell if one is within that margin. Signs are counted likewise. A percentage is null where the mean size is within the margin. Agreement between methods doesn't show that they're right.", "quantities": [{"quantity": "the monoclinic (P2₁/c) phase's energy over that of the polar phase in the film's named orientation, in meV per formula unit", "methods_and_checks": ["DFT, from structures that the learned potential PET-MAD proposed. Each semilocal functional has its own relaxations, and any other method is a single point on those of r²SCAN+rVV10. A film is a bulk cell, strained from its own composition's stress-free polar phase. This phase takes its lowest orientation on that plane in r²SCAN+rVV10, while the polar one that it's set against isn't turned. The other methods mostly keep that orientation, which needn't be their lowest. The nearest checks against measurements follow, for r²SCAN+rVV10. The tetragonal phase's energy over the monoclinic's at 0 K, against the heats of that change in hot HfO2 and ZrO2: 28% too high on 2 values (mark 30%); the change is 98% off. This missed our marks. Whether the dopants with which one lab found a high remanent polarisation (Y, La, Sr, Ba, Nd, Sm and Er) favour polar over monoclinic HfO2, at 6.25%, more than those with a low one (Al, Ga, In, Mg, Co and Ni): 42 of 42 pairs go the right way. This met our marks. The order within either group wasn't tested. Which way HfO2's phases move with more Y, Sr, Ba, Mg or Ce, against experiment: 5 of 6 go the right way. This met our marks. The wrong one is Mg's."], "members": [{"member": "n = 0 (Hf16Zr16O64)", "note": "Its own record lists a doubt. The cell that is listed as the monoclinic phase is strongly distorted, and lies 31% of the way to the tetragonal phase.", "r²SCAN": 26.6, "PBEsol": 36.9, "LDA": 59.2, "HSE06": 13.2}, {"member": "n = 1 (Zr16Hf15BaO63)", "r²SCAN+rVV10": 59.7, "r²SCAN": 50.0, "PBEsol": 54.5, "LDA": 59.0, "HSE06": 35.3}, {"member": "n = 2 (Hf15Zr15Ba2O62)", "note": "Its own record lists a doubt. The cell that is listed as the monoclinic phase is strongly distorted, and lies 27% of the way to the polar phase.", "r²SCAN": 50.7, "PBEsol": 47.3, "LDA": 51.4, "HSE06": 34.8}]}, {"quantity": "the tetragonal (P4₂/nmc) phase's energy over that of the polar phase in the film's named orientation, in meV per formula unit", "methods_and_checks": ["DFT, from structures that the learned potential PET-MAD proposed. Each semilocal functional has its own relaxations, and any other method is a single point on those of r²SCAN+rVV10. A film is a bulk cell, strained from its own composition's stress-free polar phase. This phase takes its lowest orientation on that plane in r²SCAN+rVV10, while the polar one that it's set against isn't turned. The other methods mostly keep that orientation, which needn't be their lowest. The nearest checks against measurements follow, for r²SCAN+rVV10. The tetragonal phase's energy over the monoclinic's at 0 K, against the heats of that change in hot HfO2 and ZrO2: 28% too high on 2 values (mark 30%); the change is 98% off. This missed our marks. Whether the dopants with which one lab found a high remanent polarisation (Y, La, Sr, Ba, Nd, Sm and Er) favour polar over monoclinic HfO2, at 6.25%, more than those with a low one (Al, Ga, In, Mg, Co and Ni): 42 of 42 pairs go the right way. This met our marks. The order within either group wasn't tested. Which way HfO2's phases move with more Y, Sr, Ba, Mg or Ce, against experiment: 5 of 6 go the right way. This met our marks. The wrong one is Mg's."], "members": [{"member": "n = 0 (Hf16Zr16O64)", "r²SCAN+rVV10": 54.5, "r²SCAN": 56.8, "PBEsol": 51.3, "LDA": 40.9, "HSE06": 54.7}, {"member": "n = 1 (Zr16Hf15BaO63)", "note": "Its own record lists a doubt. The cell that is listed as tetragonal is so only on average. It has distorted with the cell's own period, and only 52% of the Hf and Zr that could have eight bonds keep them. An undistorted tetragonal phase would lie higher.", "r²SCAN": 43.0, "PBEsol": 36.4, "LDA": 27.5, "HSE06": 39.7}, {"member": "n = 2 (Hf15Zr15Ba2O62)", "note": "Its own record lists a doubt. The cell that is listed as tetragonal is so only on average. It has distorted with the cell's own period, and only 36% of the Hf and Zr that could have eight bonds keep them. An undistorted tetragonal phase would lie higher.", "PBEsol": -3.0, "LDA": -9.0, "HSE06": -4.4}]}, {"quantity": "the best-oriented polar phase's energy over that of the polar phase in the film's named orientation, in meV per formula unit", "methods_and_checks": ["DFT, from structures that the learned potential PET-MAD proposed. Each semilocal functional has its own relaxations, and any other method is a single point on those of r²SCAN+rVV10. A film is a bulk cell, strained from its own composition's stress-free polar phase. This phase takes its lowest orientation on that plane in r²SCAN+rVV10, while the polar one that it's set against isn't turned. The other methods mostly keep that orientation, which needn't be their lowest. The nearest checks against measurements follow, for r²SCAN+rVV10. The tetragonal phase's energy over the monoclinic's at 0 K, against the heats of that change in hot HfO2 and ZrO2: 28% too high on 2 values (mark 30%); the change is 98% off. This missed our marks. Whether the dopants with which one lab found a high remanent polarisation (Y, La, Sr, Ba, Nd, Sm and Er) favour polar over monoclinic HfO2, at 6.25%, more than those with a low one (Al, Ga, In, Mg, Co and Ni): 42 of 42 pairs go the right way. This met our marks. The order within either group wasn't tested. Which way HfO2's phases move with more Y, Sr, Ba, Mg or Ce, against experiment: 5 of 6 go the right way. This met our marks. The wrong one is Mg's."], "members": [{"member": "n = 0 (Hf16Zr16O64)", "r²SCAN+rVV10": 0.0, "r²SCAN": 0.0, "PBEsol": 0.0, "LDA": 0.0, "HSE06": 0.0}, {"member": "n = 1 (Zr16Hf15BaO63)", "r²SCAN+rVV10": 0.0, "r²SCAN": 0.0, "PBEsol": 0.0, "LDA": 0.0, "HSE06": 0.0}, {"member": "n = 2 (Hf15Zr15Ba2O62)", "r²SCAN+rVV10": 0.0, "r²SCAN": 0.0, "PBEsol": 0.0, "LDA": 0.0, "HSE06": 0.0}], "agreement": {"margin": 2.0, "all methods": {"on_each_member's_sign": {"agree": 0, "disagree": 0, "too_close_to_tell": 3}, "on_each_pair's_order": {"agree": 0, "disagree": 0, "too_close_to_tell": 3}}, "r²SCAN against r²SCAN+rVV10": {"on_each_member's_sign": {"agree": 0, "disagree": 0, "too_close_to_tell": 3}, "on_each_pair's_order": {"agree": 0, "disagree": 0, "too_close_to_tell": 3}, "mean_difference": 0.0, "mean_absolute_difference_as_percent_of_the_mean_size": null, "mean_absolute_difference_in_changes_between_members_as_percent_of_their_mean_size": null}, "PBEsol against r²SCAN+rVV10": {"on_each_member's_sign": {"agree": 0, "disagree": 0, "too_close_to_tell": 3}, "on_each_pair's_order": {"agree": 0, "disagree": 0, "too_close_to_tell": 3}, "mean_difference": 0.0, "mean_absolute_difference_as_percent_of_the_mean_size": null, "mean_absolute_difference_in_changes_between_members_as_percent_of_their_mean_size": null}, "LDA against r²SCAN+rVV10": {"on_each_member's_sign": {"agree": 0, "disagree": 0, "too_close_to_tell": 3}, "on_each_pair's_order": {"agree": 0, "disagree": 0, "too_close_to_tell": 3}, "mean_difference": 0.0, "mean_absolute_difference_as_percent_of_the_mean_size": null, "mean_absolute_difference_in_changes_between_members_as_percent_of_their_mean_size": null}, "HSE06 against r²SCAN+rVV10": {"on_each_member's_sign": {"agree": 0, "disagree": 0, "too_close_to_tell": 3}, "on_each_pair's_order": {"agree": 0, "disagree": 0, "too_close_to_tell": 3}, "mean_difference": 0.0, "mean_absolute_difference_as_percent_of_the_mean_size": null, "mean_absolute_difference_in_changes_between_members_as_percent_of_their_mean_size": null}}}, {"quantity": "the polar phase's gap, in eV", "methods_and_checks": ["DFT, from structures that the learned potential PET-MAD proposed. Each semilocal functional has its own relaxations, and any other method is a single point on those of r²SCAN+rVV10. A film is a bulk cell, strained from its own composition's stress-free polar phase. The gap counts a defect's level. The nearest checks against measurements follow. The HSE06 gap, against a film of Hf0.5Zr0.5O2: 6% too high on 1 value (mark 10%). This met our marks."], "members": [{"member": "n = 0 (Hf16Zr16O64)", "r²SCAN+rVV10": 4.58, "r²SCAN": 4.58, "PBEsol": 4.03, "LDA": 4.06, "HSE06": 5.72}, {"member": "n = 1 (Zr16Hf15BaO63)", "r²SCAN+rVV10": 4.32, "r²SCAN": 4.32, "PBEsol": 3.79, "LDA": 3.79, "HSE06": 5.4}, {"member": "n = 2 (Hf15Zr15Ba2O62)", "r²SCAN+rVV10": 4.25, "r²SCAN": 4.27, "PBEsol": 3.72, "LDA": 3.71, "HSE06": 5.32}], "agreement": {"margin": 0.03, "all methods": {"on_each_member's_sign": {"agree": 3, "disagree": 0}, "on_each_pair's_order": {"agree": 3, "disagree": 0}}, "r²SCAN against r²SCAN+rVV10": {"on_each_member's_sign": {"agree": 3, "disagree": 0}, "on_each_pair's_order": {"agree": 3, "disagree": 0}, "mean_difference": 0.00667, "mean_absolute_difference_as_percent_of_the_mean_size": 0.2, "mean_absolute_difference_in_changes_between_members_as_percent_of_their_mean_size": 6.1}, "PBEsol against r²SCAN+rVV10": {"on_each_member's_sign": {"agree": 3, "disagree": 0}, "on_each_pair's_order": {"agree": 3, "disagree": 0}, "mean_difference": -0.537, "mean_absolute_difference_as_percent_of_the_mean_size": 12.2, "mean_absolute_difference_in_changes_between_members_as_percent_of_their_mean_size": 6.1}, "LDA against r²SCAN+rVV10": {"on_each_member's_sign": {"agree": 3, "disagree": 0}, "on_each_pair's_order": {"agree": 3, "disagree": 0}, "mean_difference": -0.53, "mean_absolute_difference_as_percent_of_the_mean_size": 12.1, "mean_absolute_difference_in_changes_between_members_as_percent_of_their_mean_size": 6.1}, "HSE06 against r²SCAN+rVV10": {"on_each_member's_sign": {"agree": 3, "disagree": 0}, "on_each_pair's_order": {"agree": 3, "disagree": 0}, "mean_difference": 1.1, "mean_absolute_difference_as_percent_of_the_mean_size": 25.0, "mean_absolute_difference_in_changes_between_members_as_percent_of_their_mean_size": 21.2}}}, {"quantity": "the barrier to uniform reversal by the tetragonal structure, in meV per formula unit", "methods_and_checks": ["DFT, from structures that the learned potential PET-MAD proposed. Each semilocal functional has its own relaxations, and any other method is a single point on those of r²SCAN+rVV10. A film is a bulk cell, strained from its own composition's stress-free polar phase. A barrier is its top over the starting state, so it leaves out the larger climb from any lower structure on the way. Barriers have no measured values. The nearest checks against measurements follow, for r²SCAN+rVV10. The steepest slope of a uniform reversal's energy against its polarisation, on the route where it's least, against the coercive fields along c of (111) HfO2 films with Ce, Y or Zr: 7.7 times as large on 5 values (mark 50%). This missed our marks. Films switch by nuclei and moving walls."], "members": [{"member": "n = 0 (Hf16Zr16O64)", "r²SCAN+rVV10": 62.6, "r²SCAN": 61.4, "PBEsol": 59.5, "LDA": 57.6, "HSE06": 60.0}, {"member": "n = 1 (Zr16Hf15BaO63)", "r²SCAN+rVV10": 69.3, "r²SCAN": 66.7, "PBEsol": 64.7, "LDA": 62.9, "HSE06": 61.3}, {"member": "n = 2 (Hf15Zr15Ba2O62)", "note": "No value, as the reversed state relaxed to a structure nearer to the tetragonal phase."}], "agreement": {"margin": 2.0, "all methods": {"on_each_member's_sign": {"agree": 2, "disagree": 0}, "on_each_pair's_order": {"agree": 0, "disagree": 0, "too_close_to_tell": 1}}, "r²SCAN against r²SCAN+rVV10": {"on_each_member's_sign": {"agree": 2, "disagree": 0}, "on_each_pair's_order": {"agree": 1, "disagree": 0}, "mean_difference": -1.9, "mean_absolute_difference_as_percent_of_the_mean_size": 2.9, "mean_absolute_difference_in_changes_between_members_as_percent_of_their_mean_size": 20.9}, "PBEsol against r²SCAN+rVV10": {"on_each_member's_sign": {"agree": 2, "disagree": 0}, "on_each_pair's_order": {"agree": 1, "disagree": 0}, "mean_difference": -3.85, "mean_absolute_difference_as_percent_of_the_mean_size": 5.8, "mean_absolute_difference_in_changes_between_members_as_percent_of_their_mean_size": 22.4}, "LDA against r²SCAN+rVV10": {"on_each_member's_sign": {"agree": 2, "disagree": 0}, "on_each_pair's_order": {"agree": 1, "disagree": 0}, "mean_difference": -5.7, "mean_absolute_difference_as_percent_of_the_mean_size": 8.6, "mean_absolute_difference_in_changes_between_members_as_percent_of_their_mean_size": 20.9}, "HSE06 against r²SCAN+rVV10": {"on_each_member's_sign": {"agree": 2, "disagree": 0}, "on_each_pair's_order": {"agree": 0, "disagree": 0, "too_close_to_tell": 1}, "mean_difference": -5.3, "mean_absolute_difference_as_percent_of_the_mean_size": 8.0, "mean_absolute_difference_in_changes_between_members_as_percent_of_their_mean_size": 80.6}}}, {"quantity": "the barrier to uniform reversal across the cation planes, in meV per formula unit", "methods_and_checks": ["DFT, from structures that the learned potential PET-MAD proposed. Each semilocal functional has its own relaxations, and any other method is a single point on those of r²SCAN+rVV10. A film is a bulk cell, strained from its own composition's stress-free polar phase. A barrier is its top over the starting state, so it leaves out the larger climb from any lower structure on the way. Barriers have no measured values. The nearest checks against measurements follow, for r²SCAN+rVV10. The steepest slope of a uniform reversal's energy against its polarisation, on the route where it's least, against the coercive fields along c of (111) HfO2 films with Ce, Y or Zr: 7.7 times as large on 5 values (mark 50%). This missed our marks. Films switch by nuclei and moving walls."], "members": [{"member": "n = 0 (Hf16Zr16O64)", "r²SCAN+rVV10": 151.6, "r²SCAN": 164.3, "PBEsol": 155.5, "LDA": 154.0, "HSE06": 182.9}, {"member": "n = 1 (Zr16Hf15BaO63)", "r²SCAN+rVV10": 143.5, "r²SCAN": 154.3, "PBEsol": 144.9, "LDA": 143.4, "HSE06": 170.1}, {"member": "n = 2 (Hf15Zr15Ba2O62)", "r²SCAN+rVV10": 125.7, "r²SCAN": 134.4, "PBEsol": 126.1, "LDA": 126.0, "HSE06": 147.1}], "agreement": {"margin": 2.0, "all methods": {"on_each_member's_sign": {"agree": 3, "disagree": 0}, "on_each_pair's_order": {"agree": 3, "disagree": 0}}, "r²SCAN against r²SCAN+rVV10": {"on_each_member's_sign": {"agree": 3, "disagree": 0}, "on_each_pair's_order": {"agree": 3, "disagree": 0}, "mean_difference": 10.7, "mean_absolute_difference_as_percent_of_the_mean_size": 7.7, "mean_absolute_difference_in_changes_between_members_as_percent_of_their_mean_size": 15.4}, "PBEsol against r²SCAN+rVV10": {"on_each_member's_sign": {"agree": 3, "disagree": 0}, "on_each_pair's_order": {"agree": 3, "disagree": 0}, "mean_difference": 1.9, "mean_absolute_difference_as_percent_of_the_mean_size": 1.4, "mean_absolute_difference_in_changes_between_members_as_percent_of_their_mean_size": 13.5}, "LDA against r²SCAN+rVV10": {"on_each_member's_sign": {"agree": 3, "disagree": 0}, "on_each_pair's_order": {"agree": 3, "disagree": 0}, "mean_difference": 0.867, "mean_absolute_difference_as_percent_of_the_mean_size": 0.7, "mean_absolute_difference_in_changes_between_members_as_percent_of_their_mean_size": 9.7}, "HSE06 against r²SCAN+rVV10": {"on_each_member's_sign": {"agree": 3, "disagree": 0}, "on_each_pair's_order": {"agree": 3, "disagree": 0}, "mean_difference": 26.4, "mean_absolute_difference_as_percent_of_the_mean_size": 18.8, "mean_absolute_difference_in_changes_between_members_as_percent_of_their_mean_size": 38.2}}}, {"quantity": "the barrier on the lowest free path found, in meV per formula unit", "methods_and_checks": ["DFT, from structures that the learned potential PET-MAD proposed. Each semilocal functional has its own relaxations, and any other method is a single point on those of r²SCAN+rVV10. A film is a bulk cell, strained from its own composition's stress-free polar phase. A barrier is its top over the starting state, so it leaves out the larger climb from any lower structure on the way. On a free path the rows of atoms needn't reverse in step, so its barrier depends on the cell's size. The main method is r²SCAN+rVV10. The other methods have only the saddle that is highest in the main one. Barriers have no measured values. The nearest checks against measurements follow, for r²SCAN+rVV10. The steepest slope of a uniform reversal's energy against its polarisation, on the route where it's least, against the coercive fields along c of (111) HfO2 films with Ce, Y or Zr: 7.7 times as large on 5 values (mark 50%). This missed our marks. Films switch by nuclei and moving walls."], "members": [{"member": "n = 0 (Hf16Zr16O64)", "r²SCAN+rVV10": 57.8, "r²SCAN": 62.1, "PBEsol": 57.2, "LDA": 57.0}, {"member": "n = 1 (Zr16Hf15BaO63)", "r²SCAN+rVV10": 49.2, "r²SCAN": 48.3, "PBEsol": 45.2, "LDA": 49.4, "HSE06": 48.6}, {"member": "n = 2 (Hf15Zr15Ba2O62)", "note": "Not every route had a reversed state to search towards. Its own record lists a doubt. In PET-MAD the free path passes through a structure 24 meV per formula unit below both polar states. The barrier that is given counts from the start, and the climb out of that structure is larger.", "r²SCAN+rVV10": 23.4, "r²SCAN": 28.5, "PBEsol": 25.3, "LDA": 23.2, "HSE06": 32.8}]}, {"quantity": "the polarisation that reverses by the tetragonal structure, in μC/cm²", "methods_and_checks": ["DFT, from structures that the learned potential PET-MAD proposed. Each semilocal functional has its own relaxations, and any other method is a single point on those of r²SCAN+rVV10. A film is a bulk cell, strained from its own composition's stress-free polar phase. The nearest checks against measurements follow, for r²SCAN+rVV10. The polarisation by the tetragonal route, against spontaneous ones inferred from Y-doped HfO2 films: 12% off on 3 values (mark 20%). This met our marks. That polarisation, against √3 times the remanent one of (111) HfO2 films with Ce, Y or Zr: 2.1 times as large on 5 values (mark 20%); the changes are 46% off; 2 of 2 go the right way. This missed our marks. A remanent value counts only the part of a film that is polar and switches."], "members": [{"member": "n = 0 (Hf16Zr16O64)", "r²SCAN+rVV10": 53.8, "r²SCAN": 52.0, "PBEsol": 54.5, "LDA": 56.6}, {"member": "n = 1 (Zr16Hf15BaO63)", "r²SCAN+rVV10": 47.9, "r²SCAN": 46.2, "PBEsol": 48.8, "LDA": 50.1}, {"member": "n = 2 (Hf15Zr15Ba2O62)", "note": "No value, as the reversed state relaxed to a structure nearer to the tetragonal phase."}], "agreement": {"margin": 0.3, "all methods": {"on_each_member's_sign": {"agree": 2, "disagree": 0}, "on_each_pair's_order": {"agree": 1, "disagree": 0}}, "r²SCAN against r²SCAN+rVV10": {"on_each_member's_sign": {"agree": 2, "disagree": 0}, "on_each_pair's_order": {"agree": 1, "disagree": 0}, "mean_difference": -1.75, "mean_absolute_difference_as_percent_of_the_mean_size": 3.4, "mean_absolute_difference_in_changes_between_members_as_percent_of_their_mean_size": 1.7}, "PBEsol against r²SCAN+rVV10": {"on_each_member's_sign": {"agree": 2, "disagree": 0}, "on_each_pair's_order": {"agree": 1, "disagree": 0}, "mean_difference": 0.8, "mean_absolute_difference_as_percent_of_the_mean_size": 1.6, "mean_absolute_difference_in_changes_between_members_as_percent_of_their_mean_size": 3.4}, "LDA against r²SCAN+rVV10": {"on_each_member's_sign": {"agree": 2, "disagree": 0}, "on_each_pair's_order": {"agree": 1, "disagree": 0}, "mean_difference": 2.5, "mean_absolute_difference_as_percent_of_the_mean_size": 4.9, "mean_absolute_difference_in_changes_between_members_as_percent_of_their_mean_size": 10.2}}}, {"quantity": "the polarisation that reverses across the cation planes, in μC/cm²", "methods_and_checks": ["DFT, from structures that the learned potential PET-MAD proposed. Each semilocal functional has its own relaxations, and any other method is a single point on those of r²SCAN+rVV10. A film is a bulk cell, strained from its own composition's stress-free polar phase. The nearest checks against measurements follow, for r²SCAN+rVV10. The polarisation by the tetragonal route, against spontaneous ones inferred from Y-doped HfO2 films: 12% off on 3 values (mark 20%). This met our marks. That polarisation, against √3 times the remanent one of (111) HfO2 films with Ce, Y or Zr: 2.1 times as large on 5 values (mark 20%); the changes are 46% off; 2 of 2 go the right way. This missed our marks. A remanent value counts only the part of a film that is polar and switches."], "members": [{"member": "n = 0 (Hf16Zr16O64)", "r²SCAN+rVV10": 67.3, "r²SCAN": 68.5, "PBEsol": 66.9, "LDA": 66.8}, {"member": "n = 1 (Zr16Hf15BaO63)", "r²SCAN+rVV10": 63.9, "r²SCAN": 65.5, "PBEsol": 64.1, "LDA": 63.8}, {"member": "n = 2 (Hf15Zr15Ba2O62)", "r²SCAN+rVV10": 60.0, "r²SCAN": 61.8, "PBEsol": 60.6, "LDA": 60.0}], "agreement": {"margin": 0.3, "all methods": {"on_each_member's_sign": {"agree": 3, "disagree": 0}, "on_each_pair's_order": {"agree": 3, "disagree": 0}}, "r²SCAN against r²SCAN+rVV10": {"on_each_member's_sign": {"agree": 3, "disagree": 0}, "on_each_pair's_order": {"agree": 3, "disagree": 0}, "mean_difference": 1.53, "mean_absolute_difference_as_percent_of_the_mean_size": 2.4, "mean_absolute_difference_in_changes_between_members_as_percent_of_their_mean_size": 8.2}, "PBEsol against r²SCAN+rVV10": {"on_each_member's_sign": {"agree": 3, "disagree": 0}, "on_each_pair's_order": {"agree": 3, "disagree": 0}, "mean_difference": 0.133, "mean_absolute_difference_as_percent_of_the_mean_size": 0.6, "mean_absolute_difference_in_changes_between_members_as_percent_of_their_mean_size": 13.7}, "LDA against r²SCAN+rVV10": {"on_each_member's_sign": {"agree": 3, "disagree": 0}, "on_each_pair's_order": {"agree": 3, "disagree": 0}, "mean_difference": -0.2, "mean_absolute_difference_as_percent_of_the_mean_size": 0.3, "mean_absolute_difference_in_changes_between_members_as_percent_of_their_mean_size": 6.8}}}]}